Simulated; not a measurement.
{"formula": "Li2PuZr2Se6", "space_group": "C2/m", "property": "band gap", "method": {"name": "HSE06, without phonons or spin–orbit coupling", "program": "dft", "known_error": "In our tests HSE06 left no gap in two magnets that are measured to have one of about 1 eV or more."}, "notes": ["The calculation keeps the crystal's symmetry, so it could miss a gap that needs orbitals or charges to order, or atoms to pair.", "The remaining notes are on the crystal's structure and ground state.", "A partly filled 5f shell has several states in r²SCAN, and a calculation can end in one that is up to 0.1 eV per atom above the lowest, with another gap and another ranking of the magnetic orders. In our tests, r²SCAN's volumes for metals with moments on plutonium ran from 6% too small to 10% too large.", "The ground state's moments on plutonium are the spins alone, without the orbital moments that spin–orbit coupling brings. The real moments on plutonium, and their order, may be quite different, and in many such metals they vanish.", "DFT can miss strong correlation in the 5f bands of plutonium, so the real states at the Fermi level may be quite different.", "r²SCAN can give a metal moments that are too large, or that the real one lacks, and can choose the wrong order."], "structure": {"cell": {"a": 6.763, "b": 11.954, "c": 6.879, "beta": 109.64}, "sites": [["Li", "4g", 0, 0.1648, 0], ["Pu", "2c", 0, 0, 0.5], ["Zr", "4h", 0, 0.335, 0.5], ["Se", "4i", 0.2692, 0, 0.2511], ["Se", "8j", 0.2449, 0.3213, 0.2549]], "relaxed_in": "r²SCAN", "starting_structure": "a calculated one from the Alexandria database"}, "values": {"band_gap_eV": 0.0}, "ground_state": {"method": "r²SCAN", "program": "dft", "energy_above_hull_meV_per_atom": 37, "band_gap_eV": 0.0, "band_gap_with_spin_orbit_eV": 0.0, "magnetic_order": "antiferromagnetic"}, "run_times": {"this_property": ["HSE06 single point with band energies, 4 runs (22 atoms, 30 k-points, bands at 10 k-points, spin-polarised): 17 to 50 min each on 32 vCPUs (Intel Xeon), summing to 1.9 h.", "PBEsol+U single point, 3 runs (22 atoms, 9 k-points, spin-polarised): 31 to 56 s each on 4 vCPUs (Intel Xeon), summing to 2.3 min.", "PBEsol+U search for the lowest filling of the orbitals (22 atoms, 9 k-points, spin-polarised, light settings): 49 s on 4 vCPUs (Intel Xeon).", "Together these used 62 vCPU-hours."]}}